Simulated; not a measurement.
{"formula": "Sc2TiNiCu2Al3", "space_group": "Amm2", "property": "optical response and colour of a metal", "method": {"name": "r²SCAN", "program": "dft", "known_error": "In our tests on 21 metals, its reflectance near 633 nm missed the measured one by 4 percentage points in the median, but by 19 to 28 in copper, TiN and AuAl₂, and in an earlier test by 38 in VN."}, "notes": ["The spectrum is that of independent particles, without local fields or spin–orbit coupling. The free electrons' damping isn't calculated, but taken as 0.1 eV. The transitions between bands are smeared by 0.1 eV, and their lifetimes, which would smooth peaks and dips, are left out.", "A reflectance is a flat surface's at normal incidence, and the colour is that of its mirror reflection in daylight. They and ε are means over polarisations. The film is free-standing and has that mean ε, and the sunlight is AM1.5G. The sphere is far smaller than the wavelength, and a value for a range is a mean over photon energy.", "r²SCAN puts the filled d bands of Cu too high, so any transitions from them begin too low, in a true metal by some tenths of an eV.", "The lowest plasmon is taken as the first energy at which ε₁ rises through zero with an ε₂ under 2, or under 5 if that zero is sharp. The strongest peak of energy loss can lie far higher. Over 8 eV ε₁ often grazes zero, so the plasmon can be many eV wide, and another zero could have counted. Its energy hasn't been tested against measurement."], "structure": {"cell": {"a": 3.392, "b": 11.99, "c": 6.885}, "sites": [["Sc", "4d", 0, 0.2024, 0], ["Ti", "2a", 0, 0, 0.3973], ["Ni", "2a", 0, 0, 0.7948], ["Cu", "4e", 0.5, 0.1617, 0.3001], ["Al", "2b", 0.5, 0, 0.0545], ["Al", "4e", 0.5, 0.1218, 0.6668]], "relaxed_in": "r²SCAN", "starting_structure": "a calculated one from the Open Quantum Materials Database"}, "values": {"unscreened_plasma_energy_of_free_electrons_eV": 2.81, "least_unscreened_plasma_energy_over_polarisations_eV": 1.31, "polarisation_of_plasmon_and_onset": "along a", "lowest_plasmon_eV": 15.07, "interband_onset_eV": null, "reflectance_percent": {"450 nm": 49, "550 nm": 55, "633 nm": 59, "650 nm": 60}, "permittivity_at_633_nm": {"ε1": -3.6, "ε2": 22}, "interband_ε2": {"0.5 eV": 35, "0.75 eV": 35, "1 eV": 37, "1.25 eV": 37, "1.5 eV": 31, "2 eV": 22, "3 eV": 14, "5 eV": 8.9}, "plasmonic_quality_−ε1/ε2_at_633_nm": 0.16, "colour_CIELAB": {"L*": 79, "a*": 0, "b*": 6, "C*": 6}, "sunlight_absorbed_by_an_opaque_piece_percent": 42, "daylight_through_a_10_nm_film_percent": 24, "width_of_hyperbolic_range_eV": 0.01, "absorption_of_a_small_sphere_in_water_um2_per_um3": {"400 to 700 nm": 16, "700 to 1350 nm": 4.0}, "mean_interband_ε2_from_800_to_2500_nm": 36}, "ground_state": {"method": "r²SCAN", "program": "dft", "energy_above_hull_meV_per_atom": 22, "magnetic_order": "none"}, "notes_on_the_results": {"notes": ["The free electrons' plasma energy is 2.81 eV (4.4 along a, 1.7 along b and 1.3 along c). The plasmon is given for light polarised along a, where the crystal conducts best. That polarisation's ε₁ first rises through zero at 0.80 eV, but with an ε₂ of 29 that is too damped to count as a plasmon. The lowest zero that is sharp, or has little loss, is the plasmon at 15.07 eV.", "For light polarised along a, the ε₂ of the transitions between bands is already over 1 at 0.3 eV, the lowest energy that is looked at, so no onset is given. A clear window, in which it stays under 1 just above the plasmon, is looked for only where the plasmon lies under 5 eV.", "At 633 nm, depending on the polarisation, it reflects 57% along a, 59% along b and 60% along c, a contrast of 3 points.", "The absorption of a small sphere of it in water has no strong, clear peak between 0.5 and 5 eV, but rises to 57 μm² per μm³ by 5 eV. The sphere's plasmon needs ε₁ near −3.5 and a small ε₂.", "From 3.54 eV to 4.65 eV, ε₁ is negative for one polarisation and positive for another, and that is the widest of several such stretches. But to count as hyperbolic it has to be larger in size than ε₂ in both, and no such range is 0.05 eV wide. Within that stretch it comes nearest at 4.04 eV, where ε is −2.9 + 9.7i along a, 1.9 + 9.8i along b and −0.39 + 8.3i along c."]}, "run_times": {"this_property": ["r²SCAN single point with independent-particle optics (9 atoms, 480 k-points, 240-point k-mesh for the optics, 114 bands, k·p interpolation between the k-points): 1.8 min on 4 vCPUs (AMD EPYC)."]}}